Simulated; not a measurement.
{"material": "amorphous SiO₂/largely crystalline HfO₂ with an oxide layer of Gd, at 10.9×10¹⁴ cations/cm²", "family": "thinner and thicker dipole layers between amorphous silica and largely crystalline hafnia", "design": {"dopant": "Gd", "codopant": null, "share": 50, "cations": 12}, "added_cations_1e14_per_cm2": {"Gd": 10.88}, "method": "Learned potentials made this structure. NEP89 quenched the two films, and PET-MAD relaxed them, and then, with every mass set to 25 u, melted the middle of the stack at 5000 K, held it at 3200 K for 4.5 ps, cooled it to 1400 K in 9 ps and then to 100 K, and relaxed it. r²SCAN in VASP at 420 eV (PAW, Γ point, dipole correction) then relaxed it for up to 12 steps, towards 0.12 eV/Å. Atoms tagged 0 stayed where the potentials put them, and those tagged 2 moved as one body. A threshold shift is the vacuum step of a blank, which is the same stack with a layer of HfO₂, less this stack's. The learned potential is poor for open 4f shells, so it melted Y in place of Gd, and only the DFT relaxation tells the two apart. There Gd is trivalent, with its 4f electrons held in the core, so their levels are left out of the gap. Our DFT code has no PAW file of Eu, Gd or Yb with 4f in the core, so VASP calculated these cells. The undoped ones are our DFT code's. The blank's layer has as many cations as this one. What HSE06 adds to the blank is taken from a blank with eight. No cell was tested for whether bonds still join the silica to the hafnia.", "check_against_measurements": "At this dose the method failed its check. With La, Al and Y, mean shifts from the blank were 0.37 V off, where predicting no shift gives 0.29, though the three came out in the measured order. From the stack with no layer, which wasn't the check's zero, they were 0.20 V off. The measured values were interpolated or scaled from other doses, and the other elements and quantities are unchecked at this one. Measured with Gd alone, in other stacks: about −0.35 V from a cap of unknown dose, though +0.11 V without the gate's silicon overlayer (Caraveo-Frescas et al., Applied Physics Letters, 2012).", "limits": "There is no silicon channel, gate metal or fixed charge, and the layer was put at the interface by hand. The potentials have no explicit long-range electrostatics. PET-MAD's energies favour large dipoles more than r²SCAN's do, so it probably exaggerates differences between layers. The slab's free faces can set its gap. The melt's height is fixed by an assumed volume for each oxide, which the added thickness mostly repeats.", "note": "This is one small glass. Its step scatters from glass to glass by 0.6 to 1.2 V, depending on the layer, so only the mean of many is a prediction. A state's shares are of its weight inside VASP's PAW spheres, and another division would give other shares.", "zero_of_the_shifts": "The blank only adds HfO₂ to HfO₂, which should shift nothing, yet its vacuum step lies 0.41 ± 0.05 V from that of the stack with no layer, for an unknown cause. So the zero of these shifts is unsure by about that much, and those from the blank were mostly more negative than the measured ones.", "threshold_shift_of_all_cells_V": {"mean": -0.701, "standard_error": 0.078, "cells": 128, "mean_from_the_stack_with_no_layer": -0.291}, "r2SCAN": {"vacuum_step_hafnia_less_silica_eV": -1.609, "slab_gap_eV": 4.066, "highest_filled_state_shares": {"Si": 0.0, "O": 0.88, "Hf": 0.02, "Gd": 0.1}, "lowest_empty_state_shares": {"Si": 0.0, "O": 0.14, "Hf": 0.86, "Gd": 0.0}, "threshold_shift_V": 0.904, "largest_force_left_eV_per_angstrom": 0.277, "dopants": {"Gd": {"effective_coordination_number": 5.32, "oxygen_bond_angstrom": 2.299, "share_of_its_oxygens_on_Si": 0.39, "share_of_its_oxygens_on_Hf": 0.56}}, "Si_O_Si_bridges": 40, "oxygens_on_one_Si": 16, "O_O_bonds": 0}, "structure_from_the_learned_potentials": {"cell_angstrom": [10.5, 10.5, 30.0], "elements": "Si Si O O Si O Si O O O O O Si O O O Si O O O O Si O O Si O O O O O Si O O O O O O Si O O Si O O O Si O O O O O O Si O Si O O O Si O Si Si O Si Si Si Si Si O Si O Si O O O O Hf O Hf O O Hf O O Hf Hf Hf O Hf Hf O Hf O O O O O O O O Hf Hf O O O Hf Hf O Hf O O O O O Hf O O Hf Hf O O O Hf O O O O O Hf O O O Hf Hf O O O O Hf Hf Hf O O O O O Gd Gd Gd O O Gd O Gd O O O O Gd O O O Gd Gd Gd O O Gd Gd Gd O O O O O", "tags": "111011001010100101001111001110011000111011100111001000000111101000000110222122221111121121111222212122212212221121122211112111211122212211212121111111111111111111111111111111", "positions_angstrom": [[9.729, 8.799, 10.819], [3.731, 5.705, 10.486], [9.557, 7.558, 9.768], [8.092, 8.083, 7.485], [0.156, 2.79, 8.805], [3.849, 7.383, 15.717], [3.524, 4.917, 7.51], [3.116, 3.634, 6.566], [3.201, 9.079, 11.892], [4.098, 6.416, 5.018], [1.581, 0.621, 12.632], [0.769, 2.7, 5.589], [8.845, 1.043, 10.32], [2.774, 8.664, 5.988], [2.64, 6.227, 7.151], [5.842, 2.584, 11.84], [5.498, 5.743, 5.651], [2.469, 5.67, 11.466], [1.29, 6.825, 5.063], [4.812, 10.078, 5.582], [5.079, 9.826, 10.234], [5.162, 6.597, 16.203], [5.08, 5.059, 11.141], [2.825, 0.611, 10.281], [6.309, 0.128, 5.777], [5.06, 5.32, 7.157], [10.37, 1.302, 14.45], [6.207, 6.262, 14.997], [3.423, 4.825, 9.125], [6.863, 2.955, 7.22], [2.055, 2.389, 6.546], [7.703, 1.64, 9.369], [0.264, 3.493, 17.387], [10.346, 6.828, 7.404], [1.585, 2.335, 8.104], [8.13, 5.674, 8.498], [10.243, 4.141, 9.657], [3.902, 1.467, 14.973], [4.565, 2.855, 15.538], [6.619, 6.899, 5.595], [6.272, 4.083, 11.562], [10.286, 1.574, 9.796], [9.29, 5.456, 11.558], [3.594, 10.123, 8.018], [2.75, 7.057, 5.758], [7.504, 4.06, 10.459], [5.87, 7.519, 17.35], [5.081, 1.67, 8.972], [6.418, 1.572, 5.017], [9.166, 7.465, 5.163], [8.582, 1.429, 11.863], [3.431, 10.082, 6.411], [10.021, 4.987, 5.652], [7.791, 7.989, 5.877], [2.642, 0.963, 6.047], [6.151, 4.342, 5.043], [6.517, 0.387, 7.362], [4.591, 8.548, 11.173], [8.808, 9.948, 10.15], [4.159, 0.361, 9.352], [2.098, 10.171, 11.407], [9.66, 3.036, 7.573], [8.824, 4.929, 10.037], [9.029, 7.041, 8.324], [10.364, 6.546, 5.793], [6.956, 3.012, 5.587], [6.589, 1.735, 8.247], [8.534, 3.008, 5.19], [9.867, 3.431, 5.998], [6.964, 4.701, 12.945], [1.152, 1.863, 13.599], [7.341, 9.453, 5.324], [5.995, 7.333, 24.976], [8.387, 9.082, 22.969], [3.187, 0.332, 24.924], [1.894, 7.16, 15.744], [5.666, 2.083, 23.165], [9.804, 0.329, 23.454], [5.994, 0.333, 24.977], [3.137, 9.084, 22.967], [9.577, 5.097, 16.754], [6.926, 0.332, 21.194], [6.544, 1.953, 19.232], [3.076, 2.192, 20.766], [0.231, 3.568, 19.515], [7.138, 9.082, 24.554], [9.574, 7.39, 21.254], [7.971, 2.142, 20.84], [4.553, 7.333, 23.45], [9.406, 9.144, 19.145], [3.013, 8.829, 20.89], [3.732, 0.426, 16.157], [0.697, 3.249, 12.89], [5.666, 5.582, 23.164], [3.137, 2.084, 22.967], [0.745, 0.329, 24.98], [3.137, 5.586, 22.968], [3.84, 1.466, 19.073], [8.435, 3.834, 24.928], [8.38, 5.696, 20.76], [1.89, 5.58, 24.555], [5.994, 3.834, 24.978], [0.415, 9.081, 23.167], [4.23, 9.077, 19.276], [7.14, 5.582, 24.555], [1.89, 2.08, 24.555], [7.809, 3.992, 16.984], [7.139, 2.082, 24.555], [0.745, 3.831, 24.983], [3.185, 3.832, 24.923], [7.162, 3.986, 20.714], [2.013, 7.084, 20.395], [8.386, 2.084, 22.97], [5.746, 7.379, 19.488], [1.16, 1.841, 20.418], [3.186, 7.333, 24.926], [9.802, 7.33, 23.455], [4.554, 3.834, 23.45], [4.113, 0.319, 21.317], [9.846, 5.38, 19.225], [4.256, 3.753, 21.345], [3.292, 5.535, 20.795], [0.414, 5.58, 23.168], [4.809, 5.065, 16.754], [0.726, 7.661, 14.218], [9.378, 7.039, 17.085], [0.414, 2.081, 23.17], [5.532, 0.306, 19.728], [2.151, 4.1, 19.895], [1.586, 9.66, 19.814], [0.746, 7.33, 24.98], [1.891, 9.079, 24.554], [9.802, 3.83, 23.456], [9.255, 2.047, 19.218], [8.436, 7.333, 24.929], [8.436, 0.331, 24.927], [7.036, 7.406, 21.074], [8.202, 9.071, 20.86], [4.554, 0.334, 23.452], [0.011, 0.359, 19.505], [5.665, 9.083, 23.164], [9.478, 0.299, 21.314], [8.386, 5.585, 22.97], [9.639, 3.796, 21.283], [8.977, 10.25, 16.283], [2.672, 10.246, 17.774], [6.198, 4.142, 18.673], [6.499, 0.908, 12.858], [0.734, 0.83, 17.701], [6.81, 9.242, 19.159], [0.953, 5.584, 12.888], [9.141, 8.457, 12.287], [2.66, 4.057, 16.26], [7.524, 2.24, 14.348], [7.97, 8.391, 14.746], [9.469, 4.734, 14.8], [0.775, 9.33, 10.923], [7.316, 7.098, 13.185], [1.518, 8.499, 17.189], [4.593, 0.834, 13.705], [4.41, 7.343, 21.312], [0.403, 7.422, 18.824], [9.807, 9.371, 14.308], [6.412, 4.003, 15.148], [4.615, 5.671, 19.345], [1.283, 5.811, 17.112], [7.906, 8.562, 17.032], [9.519, 1.732, 16.494], [8.936, 3.36, 13.035], [2.36, 2.159, 14.683], [5.798, 8.277, 12.205], [4.187, 7.27, 10.237], [2.19, 5.301, 14.684], [7.256, 6.027, 19.056]]}, "structure_after_r2SCAN": {"cell_angstrom": [10.5, 10.5, 30.0], "elements": "Si Si O O Si O Si O O O O O Si O O O Si O O O O Si O O Si O O O O O Si O O O O O O Si O O Si O O O Si O O O O O O Si O Si O O O Si O Si Si O Si Si Si Si Si O Si O Si O O O O Hf O Hf O O Hf O O Hf Hf Hf O Hf Hf O Hf O O O O O O O O Hf Hf O O O Hf Hf O Hf O O O O O Hf O O Hf Hf O O O Hf O O O O O Hf O O O Hf Hf O O O O Hf Hf Hf O O O O O Gd Gd Gd O O Gd O Gd O O O O Gd O O O Gd Gd Gd O O Gd Gd Gd O O O O O", "tags": "111011001010100101001111001110011000111011100111001000000111101000000110222122221111121121111222212122212212221121122211112111211122212211212121111111111111111111111111111111", "positions_angstrom": [[9.834, 8.734, 10.669], [3.774, 5.564, 10.463], [9.637, 7.418, 9.752], [8.092, 8.083, 7.485], [0.157, 2.787, 8.81], [3.548, 7.132, 15.166], [3.524, 4.917, 7.51], [3.116, 3.634, 6.566], [3.284, 8.901, 11.756], [4.098, 6.416, 5.018], [1.539, 0.271, 12.602], [0.769, 2.7, 5.589], [8.891, 0.855, 10.169], [2.774, 8.664, 5.988], [2.64, 6.227, 7.151], [6.04, 2.2, 11.587], [5.498, 5.743, 5.651], [2.496, 5.643, 11.395], [1.29, 6.825, 5.063], [4.812, 10.078, 5.582], [5.139, 9.753, 10.142], [4.851, 6.333, 15.669], [4.996, 4.692, 11.1], [2.892, 0.553, 10.315], [6.309, 0.128, 5.777], [5.06, 5.32, 7.157], [10.197, 1.107, 14.221], [5.995, 6.014, 14.554], [3.398, 4.746, 9.096], [6.863, 2.955, 7.22], [2.055, 2.389, 6.546], [7.762, 1.541, 9.281], [-0.046, 3.152, 16.967], [10.346, 6.828, 7.404], [1.585, 2.335, 8.104], [8.13, 5.674, 8.498], [10.222, 4.139, 9.678], [3.788, 1.15, 14.805], [4.393, 2.411, 15.657], [6.619, 6.899, 5.595], [6.263, 3.747, 11.355], [10.296, 1.575, 9.803], [9.029, 5.472, 11.441], [3.594, 10.123, 8.018], [2.75, 7.057, 5.758], [7.443, 3.912, 10.215], [5.463, 7.216, 16.892], [5.089, 1.667, 8.974], [6.418, 1.572, 5.017], [9.166, 7.465, 5.163], [8.551, 0.981, 11.73], [3.431, 10.082, 6.411], [10.021, 4.987, 5.652], [7.791, 7.989, 5.877], [2.642, 0.963, 6.047], [6.151, 4.342, 5.043], [6.517, 0.387, 7.362], [4.694, 8.437, 11.062], [9.006, 9.812, 9.792], [4.194, 0.339, 9.342], [2.162, 9.989, 11.32], [9.66, 3.036, 7.573], [8.728, 4.876, 9.926], [9.029, 7.041, 8.324], [10.364, 6.546, 5.793], [6.956, 3.012, 5.587], [6.589, 1.735, 8.247], [8.534, 3.008, 5.19], [9.867, 3.431, 5.998], [6.94, 4.335, 12.737], [1.046, 1.579, 13.438], [7.341, 9.453, 5.324], [5.553, 6.889, 24.397], [7.945, 8.638, 22.39], [2.745, -0.112, 24.344], [1.636, 6.735, 15.305], [5.224, 1.639, 22.586], [9.362, -0.115, 22.875], [5.552, -0.11, 24.397], [2.696, 8.64, 22.388], [9.269, 4.776, 16.397], [6.481, -0.084, 20.689], [6.2, 1.455, 18.669], [2.656, 1.764, 20.222], [-0.164, 3.127, 19.032], [6.696, 8.638, 23.974], [9.154, 6.958, 20.682], [7.572, 1.679, 20.278], [4.111, 6.889, 22.87], [8.952, 8.758, 18.615], [2.593, 8.388, 20.334], [3.642, -0.159, 15.689], [0.642, 2.901, 12.605], [5.224, 5.138, 22.585], [2.695, 1.64, 22.388], [0.303, -0.114, 24.4], [2.695, 5.142, 22.388], [3.475, 1.097, 18.554], [7.993, 3.39, 24.349], [7.942, 5.257, 20.196], [1.448, 5.136, 23.975], [5.552, 3.39, 24.399], [-0.027, 8.638, 22.587], [3.799, 8.65, 18.756], [6.698, 5.138, 23.976], [1.448, 1.637, 23.975], [7.508, 3.629, 16.538], [6.697, 1.638, 23.976], [0.303, 3.387, 24.403], [2.743, 3.389, 24.343], [6.769, 3.526, 20.145], [1.617, 6.637, 19.92], [7.945, 1.64, 22.391], [5.33, 6.936, 18.965], [0.752, 1.391, 19.892], [2.745, 6.889, 24.346], [9.36, 6.886, 22.876], [4.112, 3.39, 22.871], [3.672, -0.114, 20.762], [9.433, 4.947, 18.725], [3.849, 3.319, 20.785], [2.887, 5.094, 20.239], [-0.027, 5.137, 22.588], [4.477, 4.816, 16.205], [0.509, 7.195, 13.78], [9.007, 6.69, 16.65], [-0.028, 1.637, 22.59], [5.121, -0.121, 19.214], [1.761, 3.652, 19.344], [1.125, 9.152, 19.266], [0.304, 6.887, 24.4], [1.449, 8.636, 23.974], [9.36, 3.386, 22.876], [8.87, 1.636, 18.661], [7.994, 6.889, 24.35], [7.994, -0.113, 24.348], [6.632, 6.957, 20.536], [7.773, 8.648, 20.319], [4.112, -0.11, 22.872], [-0.387, -0.061, 18.91], [5.223, 8.64, 22.584], [9.047, -0.117, 20.74], [7.945, 5.141, 22.39], [9.22, 3.35, 20.752], [8.631, 9.99, 16.01], [2.315, 9.825, 17.22], [5.741, 3.649, 18.125], [6.434, 0.356, 12.615], [0.462, 0.51, 17.239], [6.368, 8.808, 18.721], [0.76, 5.255, 12.536], [9.176, 8.502, 12.107], [2.318, 3.686, 16.116], [7.422, 1.853, 14.234], [7.92, 8.101, 14.41], [9.338, 4.435, 14.468], [0.901, 9.175, 10.7], [7.394, 6.798, 12.851], [0.988, 8.232, 16.487], [4.539, 0.891, 13.431], [3.997, 6.903, 20.757], [0.024, 7.066, 18.357], [9.811, 9.102, 14.213], [6.075, 3.66, 14.749], [4.172, 5.245, 18.783], [0.962, 5.526, 16.8], [7.532, 8.247, 16.622], [8.921, 1.548, 16.098], [8.816, 2.914, 12.869], [2.229, 1.849, 14.562], [5.927, 8.334, 12.097], [4.433, 7.067, 10.221], [1.925, 4.867, 14.426], [6.811, 5.582, 18.521]]}, "run_times": ["melt and quench of 2 cells with the learned potential PET-MAD, 64 runs (174 atoms): 2,160 to 6,438 s each on 4 vCPUs (AMD EPYC, Intel Xeon).", "r²SCAN relaxation in VASP, 128 runs (174 atoms): 1,332 to 7,507 s each on 16 vCPUs (AMD EPYC, Intel Xeon).", "HSE06 single point in VASP, 4 runs (174 atoms): 1,498 to 1,744 s each on 16 vCPUs (AMD EPYC)."]}